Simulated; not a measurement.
{"formula": "Ag2PtF8", "space_group": "C2/m", "property": "refractive index and optical absorption", "method": {"name": "r²SCAN by independent particles, moved to HSE06's gap, without excitons, local fields, phonons or spin–orbit coupling", "program": "dft", "known_error": "We have no test on magnets, and in our tests on 54 other crystals with direct gaps over 1.2 eV, it missed the refractive index measured below the gap by 3% on average."}, "notes": ["Spin–orbit coupling, which is left out, narrows the band gap by an estimated 0.06 eV, and may move the onsets by as much.", "The onsets share the error of HSE06's gap. We have no test on such magnets, and in our tests on 44 magnetic insulators of 3d metals HSE06 missed the measured gap by 0.7 eV on average.", "The remaining notes are on the crystal's structure and ground state.", "r²SCAN can choose the wrong magnetic order, or give one to a crystal that really has none."], "caution": "Some of these results are doubtful; see the notes after them.", "structure": {"cell": {"a": 9.075, "b": 7.23, "c": 4.634, "beta": 83.16}, "sites": [["Ag", "4i", 0.3592, 0, 0.2701], ["Pt", "2a", 0, 0, 0], ["F", "4i", 0.126, 0, 0.3096], ["F", "4i", 0.415, 0, 0.754], ["F", "8j", 0.132, 0.1856, 0.809]], "relaxed_in": "r²SCAN", "starting_structure": "a calculated one from the Alexandria database"}, "values": {"refractive_index_at_long_wavelengths": 2.13, "electronic_permittivity": 4.55, "refractive_index_at_589_nm": 2.98, "refractive_index_at_589_nm_by_polarisation": {"at 28° from b": 2.74, "at 43° from c": 2.79, "at 28° from a": 3.37}, "birefringence_at_long_wavelengths": 0.305, "birefringence_at_589_nm": 0.625, "abbe_number": null, "onset_of_direct_absorption_at_1_per_μm_eV": 2.18, "onset_above_band_gap_eV": 0.22, "onset_of_direct_absorption_at_10_per_μm_eV": 2.22, "direct_absorption_at_589_nm_per_μm": 0, "efficiency_of_an_ideal_solar_cell_0.5_μm_thick_by_direct_absorption_percent": 16.7}, "ground_state": {"method": "r²SCAN", "program": "dft", "energy_above_hull_meV_per_atom": 42, "magnetic_order": "antiferromagnetic"}, "notes_on_the_results": {"notes": ["Every transition is moved up by 1.50 eV, which makes the least direct gap 2.18 eV, as in HSE06. The band gap in HSE06 is 1.96 eV, and without phonons nothing is absorbed between the two.", "The transition across r²SCAN's least direct gap is weak: its Kane energy 2|p|²/m is 0.03 eV, as a mean over polarisations. No transition at that point up to 3.0 eV higher has a mean Kane energy of 1 eV. But absorption is strong just above that gap, so the transition across the least direct gap doesn't describe the edge.", "The polarisations' onsets lie close together: their spread, from where one reaches 1 per μm to where all do, is 0.02 eV.", "Up to 9 eV, the mean ε₂, smoothed, has peaks of 9.0 at 2.4 eV, 3.5 at 5.1 eV and 1.8 at 7.5 eV.", "The mean index doesn't rise from 656 nm to 486, where it is 2.58 and 2.12, so it has no Abbe number.", "Sunlight (AM1.5G) offers 15.4 mA/cm² above the band gap of 1.96 eV, of which a film 500 nm thick on a mirror, with no reflection at its front, absorbs 10.9 by direct transitions. With only the radiative loss of a perfect absorber with that gap, a film's efficiency would be 16.7%. That is as uncertain as the absorption near the edge.", "The shift exceeds the gap that it corrects, so the strength of the absorption near the edge is uncertain. Where that absorption is strong, the index is uncertain too, even at long wavelengths. In a magnet one shift for all transitions is crude, and those within an ion's own shell, which colour many such crystals, are missing. If p, d or f levels of Pt form a band edge, spin–orbit coupling mixes them, which can brighten a weak or forbidden transition, though not one that parity forbids.", "The remaining notes are on the crystal's structure and ground state.", "Without a U, the gap in r²SCAN of a compound with moments on an open d shell can be several times too narrow."]}, "run_times": {"this_property": ["HSE06 single point with band energies (22 atoms, 24 k-points, bands at 7 k-points, spin-polarised): 50 s on 16 vCPUs (AMD EPYC).", "r²SCAN single point with independent-particle optics, 2 runs (22 atoms, 320 k-points, spin-polarised): 97 s (1 k-point for the optics, 39 empty bands) and 52 min (76 empty bands) on 16 vCPUs (AMD EPYC).", "Together these used 15 vCPU-hours."]}}